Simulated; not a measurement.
{"formula": "InNb2F11", "space_group": "Ibam", "property": "elastic stiffness", "method": {"name": "r²SCAN, from the stresses under small strains with the atoms relaxed, at 0 K", "program": "dft", "known_error": "In our tests of r²SCAN on semiconductors and insulators without moments, the bulk modulus was typically 6% from the measured one (167 crystals), and the shear modulus 4%, mostly too high (57)."}, "notes": ["The remaining notes are on the crystal's structure and ground state.", "The gap of a halide in r²SCAN is typically 25 to 35% too narrow, by our tests."], "caution": "Some of these results are doubtful; see the notes after them.", "structure": {"cell": {"a": 7.96, "b": 10.23, "c": 12.446}, "sites": [["In", "4a", 0, 0, 0.25], ["Nb", "8j", 0.1107, 0.3153, 0], ["F", "4d", 0.5, 0, 0], ["F", "8j", 0.1316, 0.7094, 0], ["F", "16k", 0.1007, 0.1825, 0.1058], ["F", "16k", 0.2351, 0.4018, 0.1074]], "relaxed_in": "r²SCAN", "starting_structure": "a calculated one from the Alexandria database"}, "values": {"bulk_modulus_GPa": null, "shear_modulus_GPa": null, "young_modulus_GPa": null, "poisson_ratio": null, "elastically_stable": null, "elastic_constants_GPa": null, "density_g_per_cm3": 3.34}, "ground_state": {"method": "r²SCAN", "program": "dft", "energy_above_hull_meV_per_atom": 40, "magnetic_order": "none"}, "notes_on_the_results": {"notes": ["A strain of about 1% moves atoms by up to 0.66 Å, too far for the stresses to be taken as linear in it, so there are no reliable elastic constants. The crystal is very soft along that motion, or unstable. Atoms of the site F3, counting that element's sites in the structure's order, move furthest, one of them roughly along [01−2], under the strain ε₂ = −1%, ε₅ = +1.5% (x along a and y in the plane of a and b).", "A linear fit to the stresses all the same gives, in GPa, C₁₁ = 42.4, C₁₂ = 7.8, C₁₃ = 10.3, C₂₂ = 16.7, C₂₃ = 12.2, C₃₃ = 17.2, C₄₄ = 6.2, C₅₅ = 10.5, C₆₆ = 19.9 (atoms relaxed under strains of about 1%, x along a and y in the plane of a and b). Hill's mean of those gives a bulk modulus of 14.5 GPa and a shear modulus of 8.2 GPa. These numbers may be far off, and don't count as results."]}, "run_times": {"this_property": ["r²SCAN relaxation in a fixed cell for the elastic constants, 6 runs (28 atoms, 45 k-points): from 18 s (6 steps) to 71 s (10 steps) on 16 vCPUs, summing to 4.7 min."]}}